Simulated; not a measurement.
{"formula": "K2LaYTe4", "space_group": "P2/m", "property": "spin–orbit splittings at the band edges", "method": {"name": "r²SCAN with spin–orbit coupling", "program": "dft", "known_error": "In our tests on 11 semiconductors with no atom heavier than tellurium, r²SCAN's split-off energies were typically 5% under the measured ones (in Carrier and Wei, arXiv:cond-mat/0403409), while its gaps are usually too narrow, and its spin splittings have had only one test against measurement (Sakano et al., arXiv:1205.3005)."}, "notes": ["The bands, and so the gap, were made self-consistent with spin–orbit coupling, with no atom moved.", "The crystal has an inversion, which with time reversal keeps every level twofold, so no band's spins are split.", "Coordinates of k are in the reciprocal axes of the conventional cell.", "The remaining notes are on the crystal's structure and ground state.", "The gap in r²SCAN+rVV10 is typically 20 to 30% too narrow, by our tests.", "With spin–orbit coupling a gap in r²SCAN+rVV10 is usually too narrow, so it needn't be nearer the real one than the gap without."], "caution": "Some of these results are doubtful; see the notes after them.", "structure": {"cell": {"a": 7.929, "b": 4.573, "c": 8.515, "beta": 108.04}, "sites": [["K", "1a", 0, 0, 0], ["K", "1e", 0.5, 0.5, 0], ["La", "1f", 0, 0.5, 0.5], ["Y", "1g", 0.5, 0, 0.5], ["Te", "2m", 0.2498, 0, 0.7185], ["Te", "2n", 0.2718, 0.5, 0.2864]], "relaxed_in": "r²SCAN+rVV10", "starting_structure": "a calculated one from the Alexandria database"}, "values": {"r²SCAN_gap_without_the_coupling_eV": 1.75, "r²SCAN_gap_with_the_coupling_eV": 1.5, "valence_top_at": "Γ", "conduction_bottom_at": "zone-boundary point k = (0.5, 0.5, −0.5)", "valence_spin_splitting_meV": 0, "valence_spin_splitting_coefficient_α_eV_Å": 0, "conduction_spin_splitting_meV": 0, "conduction_spin_splitting_coefficient_α_eV_Å": 0}, "ground_state": {"method": "r²SCAN+rVV10", "program": "dft", "energy_above_hull_meV_per_atom": 7, "magnetic_order": "none"}, "notes_on_the_results": {"notes": ["Without the coupling, the valence edge at Γ has three levels within 308 meV. With it, the second pair of levels there lies 194 meV lower than the first, and the third 816 meV lower. The closest fit to one threefold level has a split-off energy of 671 meV. That doesn't count as a value, since levels so far apart may be unrelated, and fit by chance.", "Without the coupling, the conduction edge isn't a threefold level that lies clear of the other bands, so it gets no split-off energy."]}, "run_times": {"this_property": ["r²SCAN single point, 2 runs (8 atoms): 6 s (32 k-points) and 23 s (140 k-points) on 4 vCPUs.", "r²SCAN single point with band energies (8 atoms, 32 k-points, bands at 96 k-points): 6 s on 16 vCPUs (AMD EPYC).", "r²SCAN single point with band energies (8 atoms, 32 k-points, bands at 21 k-points): 8 s on 4 vCPUs (Intel Xeon).", "r²SCAN+SOC single point with band energies (8 atoms, 32 k-points, with a search for the band edges over many further k-points): 10 s on 16 vCPUs (AMD EPYC).", "Together these used 6.7 vCPU-minutes."]}}